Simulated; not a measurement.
{"material": "amorphous SiO₂/largely crystalline HfO₂ with an oxide layer of 50% Mg and 50% Sc", "family": "dipole layers between amorphous silica and largely crystalline hafnia", "design": {"dopant": "Sc", "codopant": "Mg", "share": 50}, "added_cations_1e14_per_cm2": {"Mg": 3.63, "Sc": 3.63}, "method": "Learned potentials made this structure. NEP89 quenched the two films, and PET-MAD relaxed them, and then, with every mass set to 25 u, melted the middle of the stack at 5000 K, held it at 3200 K for 4.5 ps, cooled it to 1400 K in 9 ps and then to 100 K, and relaxed it. r²SCAN at 500 eV (PAW, Γ point, dipole correction) then relaxed it for up to 12 steps, towards 0.12 eV/Å. Atoms tagged 0 stayed where the potentials put them, and those tagged 2 moved as one body. The undoped stacks' and crystalline oxides' values were calculated beforehand in the DFT code, with the same PAW files. A threshold shift is the vacuum step of a blank, which is the same stack with a layer of HfO₂, less this stack's.", "check_against_measurements": "This method missed its check: for six elements, differences between mean shifts were 0.32 V off, where 0.25 was allowed and predicting no change gives 0.44. That supports a large change's direction, and not its size. The other quantities are unchecked. Measured with Sc alone, in other stacks: −0.05 V for a whole film of its oxide, with fixed charge taken out (Adachi et al., ECS Transactions 11(4), 157, 2007).", "limits": "There is no silicon channel, gate metal or fixed charge, and the layer was put at the interface by hand. The potentials have no explicit long-range electrostatics. PET-MAD's energies favour large dipoles more than r²SCAN's do, so it probably exaggerates differences between layers. The slab's free faces can set its gap. The melt's height is fixed by an assumed volume for each oxide, which the added thickness mostly repeats.", "note": "This is one small glass. Its step scatters from glass to glass by 0.6 to 1.2 V, depending on the layer, so only the mean of many is a prediction. A state's shares are as the DFT code divides it among the atoms, and another division would give other shares.", "zero_of_the_shifts": "The blank only adds HfO₂ to HfO₂, which should shift nothing, yet its vacuum step lies 0.26 ± 0.05 V from that of the stack with no layer, for an unknown cause. So the zero of these shifts is unsure by about that much, and those from the blank were mostly more negative than the measured ones.", "threshold_shift_of_all_cells_V": {"mean": -0.277, "standard_error": 0.072, "cells": 128, "mean_from_the_stack_with_no_layer": -0.012}, "r2SCAN": {"vacuum_step_hafnia_less_silica_eV": -2.841, "slab_gap_eV": 2.952, "highest_filled_state_shares": {"O": 0.95, "Si": 0.05, "Hf": 0.0, "Mg": 0.0, "Sc": 0.0}, "lowest_empty_state_shares": {"O": 0.39, "Si": 0.0, "Hf": 0.61, "Mg": 0.0, "Sc": 0.0}, "threshold_shift_V": 1.224, "largest_force_left_eV_per_angstrom": 0.097, "dopants": {"Mg": {"effective_coordination_number": 4.04, "oxygen_bond_angstrom": 2.009, "share_of_its_oxygens_on_Si": 0.5, "share_of_its_oxygens_on_Hf": 0.57}, "Sc": {"effective_coordination_number": 5.07, "oxygen_bond_angstrom": 2.093, "share_of_its_oxygens_on_Si": 0.55, "share_of_its_oxygens_on_Hf": 0.5}}, "Si_O_Si_bridges": 41, "oxygens_on_one_Si": 14, "O_O_bonds": 0}, "structure_from_the_learned_potentials": {"cell_angstrom": [10.5, 10.5, 28.0], "elements": "O O O O Si O Si O O O O O Si O O Si Si Si O Si Si O O O Si O Si O O Si O O O Si O O O O O Si Si O O Si O O O O O Si Si O O O O O O Si Si O Si O O O Si Si O O Si O O Si O O Hf Hf O O O O O O O O O Hf Hf O Hf O Hf Hf Hf Hf O O Hf O Hf O O O O O O O O Hf Hf O Hf Hf Hf O O O Hf O O O O O O Hf O Hf O O O O O O Hf Hf O O O Hf O O O O Hf Hf O Mg O O Mg O O O Mg O Sc Sc O Sc Mg Sc O O", "tags": "101100001101111010111001000011101101111100010001011101000000111001010010112112121122211212111222212212111212222211222221211211111212212111122212111111111111111111", "positions_angstrom": [[3.451, 8.659, 9.843], [8.443, 6.073, 7.629], [5.816, 3.629, 13.654], [7.107, 8.677, 15.129], [9.724, 2.888, 8.111], [2.887, 0.908, 7.815], [4.263, 3.494, 6.783], [10.034, 6.24, 5.619], [0.71, 9.163, 9.964], [1.624, 2.801, 12.731], [4.219, 4.968, 6.116], [9.866, 6.602, 9.904], [3.303, 1.943, 9.087], [4.615, 6.338, 10.427], [3.241, 4.693, 11.908], [7.697, 0.242, 5.64], [2.015, 3.716, 11.474], [8.454, 5.959, 5.996], [6.951, 2.489, 11.462], [0.7, 6.375, 10.783], [5.333, 5.001, 14.322], [3.634, 6.554, 7.978], [2.22, 6.694, 5.813], [8.306, 0.315, 11.283], [1.938, 1.7, 6.729], [7.77, 4.581, 5.406], [6.352, 8.117, 5.9], [4.83, 7.526, 5.756], [8.041, 4.948, 10.294], [6.05, 2.273, 12.837], [9.42, 2.602, 12.011], [3.028, 2.708, 6.027], [8.901, 8.8, 8.726], [8.957, 5.531, 9.084], [8.655, 2.882, 6.923], [8.995, 2.086, 9.405], [6.622, 1.139, 13.799], [5.193, 3.36, 17.122], [2.942, 0.199, 11.672], [8.434, 1.889, 10.935], [7.491, 9.409, 8.283], [9.236, 10.458, 5.197], [0.541, 7.594, 7.714], [4.438, 0.598, 11.293], [6.641, 9.567, 5.168], [3.904, 3.24, 8.375], [10.012, 4.357, 8.745], [6.691, 9.675, 9.632], [6.643, 8.289, 7.483], [3.516, 7.124, 9.477], [8.292, 5.457, 14.628], [3.18, 7.417, 12.401], [7.672, 0.173, 7.274], [7.603, 8.498, 12.063], [0.144, 10.117, 7.481], [0.609, 8.67, 5.313], [5.844, 3.1, 6.612], [0.024, 8.908, 8.562], [0.727, 7.261, 6.114], [7.322, 1.73, 5.088], [7.088, 9.73, 11.189], [0.658, 4.766, 11.327], [2.06, 6.471, 9.977], [1.306, 0.767, 5.556], [0.179, 10.134, 5.851], [4.0, 6.16, 11.924], [0.671, 2.4, 7.529], [8.907, 4.073, 14.104], [3.73, 6.478, 6.38], [7.495, 7.1, 5.354], [4.514, 1.148, 9.8], [7.357, 3.101, 5.994], [7.65, 1.922, 18.601], [8.557, 1.506, 15.566], [7.501, 7.031, 22.484], [0.978, 3.726, 18.676], [2.956, 0.326, 18.037], [8.649, 1.782, 22.912], [3.543, 1.426, 15.116], [8.975, 3.533, 21.099], [5.117, 1.659, 19.214], [2.654, 8.921, 15.964], [3.398, 5.278, 22.909], [1.001, 3.529, 20.906], [0.962, 8.781, 22.864], [9.269, 1.523, 17.365], [2.401, 1.15, 13.504], [8.65, 8.78, 22.912], [6.253, 3.457, 18.799], [6.25, 3.534, 20.899], [0.906, 7.152, 18.694], [3.848, 8.922, 17.449], [6.179, 6.82, 18.754], [7.501, 3.531, 22.485], [3.404, 8.785, 22.908], [6.208, 8.783, 22.853], [4.84, 8.784, 21.379], [2.046, 5.539, 18.141], [10.092, 8.782, 21.39], [3.404, 1.782, 22.908], [7.318, 5.049, 18.42], [3.72, 3.531, 21.091], [0.144, 7.817, 17.001], [7.851, 7.505, 18.05], [0.209, 0.095, 17.102], [3.725, 7.032, 21.099], [2.566, 3.114, 17.637], [4.84, 1.783, 21.378], [7.504, 0.03, 22.485], [0.96, 1.783, 22.867], [10.092, 1.782, 21.391], [2.254, 3.53, 22.489], [6.467, 0.129, 18.742], [0.731, 1.156, 14.689], [8.973, 7.035, 21.094], [6.204, 5.282, 22.856], [2.254, 7.031, 22.489], [6.251, 7.03, 20.897], [1.003, 7.034, 20.905], [10.249, 5.4, 19.224], [3.724, 0.034, 21.092], [7.992, 10.151, 17.387], [9.977, 3.484, 17.363], [2.259, 0.031, 22.49], [4.075, 5.034, 15.282], [1.178, 10.343, 18.848], [6.696, 5.577, 15.035], [0.176, 1.724, 19.186], [5.367, 0.087, 16.972], [0.956, 5.286, 22.857], [2.411, 8.511, 18.809], [8.646, 5.284, 22.908], [4.838, 5.281, 21.381], [0.907, 9.653, 15.262], [6.208, 1.784, 22.852], [10.355, 8.86, 19.362], [8.412, 6.347, 13.254], [3.908, 1.769, 16.981], [5.398, 8.861, 19.155], [8.977, 0.031, 21.099], [1.002, 0.03, 20.909], [6.252, 0.031, 20.899], [8.712, 8.23, 16.424], [10.088, 5.285, 21.384], [4.922, 5.132, 19.24], [9.02, 5.26, 17.645], [5.612, 10.114, 11.784], [1.664, 9.716, 13.439], [6.666, 7.539, 13.493], [5.258, 6.079, 13.045], [4.532, 1.87, 12.357], [9.725, 8.809, 14.655], [9.684, 2.246, 14.058], [0.506, 7.35, 12.037], [2.104, 8.825, 11.435], [3.814, 5.052, 17.255], [2.3, 2.697, 10.202], [9.036, 4.609, 11.974], [9.413, 8.086, 12.819], [6.965, 0.161, 15.428], [4.701, 7.027, 17.374], [8.958, 6.151, 15.912]]}, "structure_after_r2SCAN": {"cell_angstrom": [10.5, 10.5, 28.0], "elements": "O O O O Si O Si O O O O O Si O O Si Si Si O Si Si O O O Si O Si O O Si O O O Si O O O O O Si Si O O Si O O O O O Si Si O O O O O O Si Si O Si O O O Si Si O O Si O O Si O O Hf Hf O O O O O O O O O Hf Hf O Hf O Hf Hf Hf Hf O O Hf O Hf O O O O O O O O Hf Hf O Hf Hf Hf O O O Hf O O O O O O Hf O Hf O O O O O O Hf Hf O O O Hf O O O O Hf Hf O Mg O O Mg O O O Mg O Sc Sc O Sc Mg Sc O O", "tags": "101100001101111010111001000011101101111100010001011101000000111001010010112112121122211212111222212212111212222211222221211211111212212111122212111111111111111111", "positions_angstrom": [[3.581, 8.594, 9.863], [8.443, 6.073, 7.629], [6.024, 3.45, 13.566], [7.354, 8.421, 15.021], [9.724, 2.888, 8.111], [2.887, 0.908, 7.815], [4.263, 3.494, 6.783], [10.034, 6.24, 5.619], [0.741, 9.108, 9.96], [1.662, 2.695, 12.752], [4.219, 4.968, 6.116], [9.846, 6.497, 10.01], [3.343, 1.918, 9.071], [4.657, 6.207, 10.384], [3.306, 4.565, 11.907], [7.697, 0.242, 5.64], [2.058, 3.614, 11.486], [8.454, 5.959, 5.996], [7.023, 2.319, 11.369], [0.752, 6.299, 10.789], [5.508, 4.808, 14.212], [3.634, 6.554, 7.978], [2.22, 6.694, 5.813], [8.391, 0.174, 11.259], [1.938, 1.7, 6.729], [7.77, 4.581, 5.406], [6.352, 8.117, 5.9], [4.83, 7.526, 5.756], [7.982, 4.872, 10.228], [6.162, 2.085, 12.754], [9.516, 2.488, 11.89], [3.028, 2.708, 6.027], [8.9, 8.791, 8.754], [8.927, 5.509, 9.074], [8.655, 2.882, 6.923], [9.034, 2.003, 9.35], [6.744, 0.939, 13.695], [5.575, 3.113, 16.936], [2.961, 0.168, 11.517], [8.51, 1.742, 10.868], [7.491, 9.409, 8.283], [9.236, 10.458, 5.197], [0.541, 7.594, 7.714], [4.485, 0.495, 11.188], [6.641, 9.567, 5.168], [3.904, 3.24, 8.375], [10.012, 4.357, 8.745], [6.685, 9.683, 9.62], [6.643, 8.289, 7.483], [3.579, 7.062, 9.481], [8.449, 5.292, 14.486], [3.301, 7.295, 12.377], [7.672, 0.173, 7.274], [7.63, 8.381, 11.997], [0.144, 10.117, 7.481], [0.609, 8.67, 5.313], [5.844, 3.1, 6.612], [0.024, 8.908, 8.562], [0.727, 7.261, 6.114], [7.322, 1.73, 5.088], [7.118, 9.642, 11.163], [0.734, 4.68, 11.306], [2.093, 6.463, 9.969], [1.306, 0.767, 5.556], [0.179, 10.134, 5.851], [4.078, 6.019, 11.892], [0.671, 2.4, 7.529], [9.069, 3.921, 13.963], [3.73, 6.478, 6.38], [7.495, 7.1, 5.354], [4.595, 1.132, 9.734], [7.357, 3.101, 5.994], [8.041, 1.672, 18.396], [8.839, 1.331, 15.368], [7.915, 6.766, 22.287], [1.339, 3.461, 18.494], [3.352, 0.061, 17.899], [9.063, 1.516, 22.715], [3.761, 1.219, 15.024], [9.389, 3.267, 20.902], [5.521, 1.41, 19.028], [2.984, 8.666, 15.815], [3.812, 5.012, 22.712], [1.415, 3.263, 20.709], [1.376, 8.515, 22.667], [9.639, 1.282, 17.124], [2.584, 1.031, 13.422], [9.064, 8.514, 22.715], [6.66, 3.212, 18.59], [6.664, 3.268, 20.702], [1.25, 6.899, 18.474], [4.211, 8.667, 17.252], [6.544, 6.576, 18.566], [7.915, 3.266, 22.288], [3.818, 8.519, 22.711], [6.622, 8.517, 22.656], [5.254, 8.518, 21.182], [2.385, 5.274, 17.968], [10.506, 8.516, 21.193], [3.818, 1.516, 22.711], [7.701, 4.819, 18.198], [4.134, 3.266, 20.894], [0.474, 7.553, 16.778], [8.191, 7.352, 17.953], [0.568, -0.165, 16.948], [4.139, 6.767, 20.902], [2.971, 2.856, 17.561], [5.254, 1.518, 21.181], [7.918, -0.235, 22.288], [1.374, 1.518, 22.67], [10.506, 1.517, 21.194], [2.668, 3.265, 22.292], [6.846, -0.125, 18.544], [0.944, 0.931, 14.614], [9.387, 6.769, 20.896], [6.618, 5.017, 22.659], [2.668, 6.766, 22.292], [6.665, 6.765, 20.7], [1.417, 6.769, 20.708], [10.602, 5.138, 19.029], [4.138, -0.231, 20.895], [8.358, 9.93, 17.175], [10.379, 3.225, 17.136], [2.673, -0.234, 22.293], [4.254, 4.784, 15.172], [1.562, 10.083, 18.66], [6.863, 5.4, 14.926], [0.544, 1.47, 19.007], [5.734, -0.153, 16.788], [1.37, 5.02, 22.66], [2.764, 8.234, 18.593], [9.06, 5.019, 22.711], [5.252, 5.016, 21.184], [1.203, 9.382, 15.129], [6.622, 1.519, 22.655], [10.733, 8.601, 19.169], [8.52, 6.203, 13.124], [4.285, 1.52, 16.842], [5.751, 8.616, 18.981], [9.391, -0.234, 20.902], [1.416, -0.235, 20.712], [6.666, -0.235, 20.702], [9.002, 8.008, 16.267], [10.502, 5.019, 21.187], [5.314, 4.863, 19.06], [9.41, 4.963, 17.416], [5.629, 10.005, 11.747], [1.99, 9.56, 13.368], [6.764, 7.347, 13.401], [5.375, 5.895, 12.963], [4.613, 1.735, 12.314], [9.944, 8.69, 14.517], [10.006, 2.154, 13.876], [0.623, 7.283, 12.04], [2.199, 8.724, 11.38], [4.154, 4.792, 17.138], [2.336, 2.617, 10.209], [9.086, 4.492, 11.823], [9.469, 7.984, 12.694], [7.298, -0.06, 15.239], [5.066, 6.772, 17.2], [9.168, 5.959, 15.755]]}, "run_times": ["melt and quench of 2 cells with the learned potential PET-MAD, 64 runs (162 atoms): 2,001 to 4,975 s each on 4 vCPUs (AMD EPYC, Intel Xeon).", "r²SCAN relaxation, 128 runs (162 atoms): 108 to 693 s each on 16 vCPUs (AMD EPYC, Intel Xeon).", "HSE06 single point, 4 runs (162 atoms): 415 to 692 s each on 16 vCPUs (AMD EPYC)."]}